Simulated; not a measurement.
{"formula": "RbK2ZrF7", "space_group": "Cm", "property": "refractive index and optical absorption", "method": {"name": "r²SCAN by independent particles, moved to HSE06's gap, without excitons, local fields, phonons or spin–orbit coupling", "program": "dft", "known_error": "In our tests on 54 crystals with direct gaps over 1.2 eV, it missed the refractive index measured below the gap by 3% on average, while Abbe numbers were about a quarter too high, and absorption near the edge was often only half the measured."}, "notes": ["The onsets rest on HSE06's gap, which is too narrow in such halides, and leave out excitons, which lower a real edge and so take back part of that error. In our tests on five, that gap lay from 1.5 eV under the measured edge of absorption to 0.3 above it.", "The remaining notes are on the crystal's structure and ground state.", "The gap of a halide in r²SCAN is typically 25 to 35% too narrow, by our tests."], "caution": "The crystal's structure or ground state is in some doubt; see the notes after the results.", "structure": {"cell": {"a": 8.653, "b": 8.354, "c": 6.807, "beta": 125.13}, "sites": [["Rb", "2a", 0, 0, 0], ["K", "4b", 0.0047, 0.2642, 0.4988], ["Zr", "2a", 0.4521, 0, 0.9573], ["F", "2a", 0.1555, 0, 0.7406], ["F", "2a", 0.377, 0, 0.1969], ["F", "2a", 0.6241, 0, 0.8362], ["F", "4b", 0.1395, 0.3333, 0.2085], ["F", "4b", 0.3701, 0.2089, 0.7563]], "relaxed_in": "r²SCAN", "starting_structure": "a calculated one from the Open Quantum Materials Database"}, "values": {"refractive_index_at_long_wavelengths": 1.43, "electronic_permittivity": 2.04, "refractive_index_at_589_nm": 1.43, "birefringence_at_long_wavelengths": 0.002, "birefringence_at_589_nm": 0.002, "abbe_number": 87, "onset_of_direct_absorption_at_1_per_μm_eV": 8.7, "onset_above_band_gap_eV": 0.27, "onset_of_direct_absorption_at_10_per_μm_eV": 9.05, "direct_absorption_at_589_nm_per_μm": 0, "efficiency_of_an_ideal_solar_cell_0.5_μm_thick_by_direct_absorption_percent": 0.0}, "ground_state": {"method": "r²SCAN", "program": "dft", "energy_above_hull_meV_per_atom": 5, "magnetic_order": "none"}, "notes_on_the_results": {"notes": ["Every transition is moved up by 1.33 eV, which makes the least direct gap 8.46 eV, as in HSE06. The band gap in HSE06 is 8.43 eV, and without phonons nothing is absorbed between the two.", "The transition across r²SCAN's least direct gap, at Γ, is forbidden or nearly so: its Kane energy 2|p|²/m is under 0.01 eV. The first transition at that point whose mean Kane energy is 1 eV or more lies 0.35 eV higher.", "Some polarisation reaches 1 per μm at 8.68 eV, and at 8.82 eV all of them do, a spread of 0.14 eV. The first polarisation lies nearly perpendicular to the ab plane and the last at 5° from a, 88° apart.", "Up to 15 eV, the mean ε₂, smoothed by 0.1 eV, has peaks of 1.3 at 9.3 eV, 2.4 at 9.8 eV, 1.8 at 11.4 eV and 2.8 at 12.3 eV.", "The remaining notes are on the crystal's structure and ground state.", "The crystal's relaxation moved far from the starting structure."]}, "run_times": {"this_property": ["HSE06 single point with band energies (11 atoms, 3×3×3 k-mesh, bands at 9 k-points): 25 s on 16 vCPUs (Intel Xeon).", "r²SCAN single point with independent-particle optics (11 atoms, 80 k-points, 96 bands, k·p interpolation between the k-points): 1.7 min on 4 vCPUs (Intel Xeon).", "r²SCAN single point with independent-particle optics (11 atoms, 80 k-points, 1 k-point for the optics, 35 empty bands): 19 s on 4 vCPUs (Intel Xeon).", "Together these used 15 vCPU-minutes."]}}